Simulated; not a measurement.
{"formula": "Ni4Pd2Pt3", "space_group": "C2/m", "property": "Bader charges", "method": {"name": "r²SCAN, with Bader's analysis of the density", "program": "our DFT code", "known_error": "In our tests on over 100 crystals, our DFT code's and VASP's mean charges of an element differed by 0.01 e in the median, and by about 0.3 e at most, in perchlorates, where our DFT code's match a calculation with all the electrons."}, "notes": ["Sites are numbered by element in the order of the structure's list, and are given only where an element's atoms differ by 0.05 e or more.", "A Bader charge is not an oxidation state: in a salt it's usually smaller, and in an alloy it also counts how the atoms share the space.", "Our own script averages the atoms' charges, and gives any maximum of the density on a bond between two like atoms of a non-metal or metalloid to those atoms.", "Electrons between the atoms, as in an electride, count as an atom's unless the density has a maximum there.", "The values leave out spin–orbit coupling.", "The remaining notes are on the crystal's structure and ground state.", "r²SCAN can give a metal moments that are too large, or that the real one lacks, and can choose the wrong order."], "values": {"mean_charges_e": {"Ni": 0.33, "Pd": -0.14, "Pt": -0.35}, "charges_of_unlike_sites_e": {"Pt1": -0.31, "Pt2": -0.37}, "mean_basin_volumes_Å3": {"Ni": 10.6, "Pd": 14.6, "Pt": 16.2}}, "structure": {"cell": {"a": 11.199, "b": 3.747, "c": 6.027, "beta": 107.87}, "sites": [["Ni", "4i", 0.1105, 0, 0.6742], ["Ni", "4i", 0.3298, 0, 0.9948], ["Pd", "4i", 0.2294, 0, 0.3234], ["Pt", "2a", 0, 0, 0], ["Pt", "4i", 0.4497, 0, 0.6699]], "relaxed_in": "r²SCAN", "starting_structure": "a calculated one from the Alexandria database"}, "ground_state": {"method": "r²SCAN", "program": "our DFT code", "energy_above_hull_meV_per_atom": 59, "magnetic_order": "ferromagnetic"}, "run_times": {"this_property": ["Our DFT code, r²SCAN single point with Bader charges (9 atoms, 784 k-points, spin-polarised): 1.8 min on 16 vCPUs (AMD EPYC)."]}}